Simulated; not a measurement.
{"formula": "LiCaPt2Si2", "space_group": "P-3m1", "property": "plasma frequency and Fermi velocity", "method": {"name": "r²SCAN", "program": "The DFT code and BoltzTraP2 26.3.1", "known_error": "In our tests on 28 metals, its plasma frequencies missed the measured ones by 13% in the median and were mostly too high, most of all in the magnets Fe and FeSn, at 1.7 and 2.6 times the measured."}, "notes": ["BoltzTraP2 interpolated the bands from 244 irreducible k-points. The sums over the Fermi surface are at 300 K, without spin–orbit coupling. The plasma frequency is Drude's, unscreened. All electrons are taken to have one mean free path λ, which isn't calculated. Correlations that make electrons heavier are left out."], "values": {"plasma_frequency_eV": 6.22, "rms_fermi_velocity_1e5_m_per_s": 8.53, "resistivity_times_mean_free_path_1e-16_ohm_m2": 11.5, "lowest_plasma_frequency_eV": 3.19, "highest_plasma_frequency_eV": 7.28, "resistivity_times_mean_free_path_along_best_axis_1e-16_ohm_m2": 8.85, "resistivity_times_mean_free_path_along_worst_axis_1e-16_ohm_m2": 28.5}, "structure": {"cell": {"a": 4.167, "c": 6.883}, "sites": [["Li", "1a", 0, 0, 0], ["Ca", "1b", 0, 0, 0.5], ["Pt", "2d", "1/3", "2/3", 0.1856], ["Si", "2d", "1/3", "2/3", 0.8152]], "relaxed_in": "r²SCAN", "starting_structure": "a calculated one from the Alexandria database"}, "ground_state": {"method": "r²SCAN", "program": "dft", "energy_above_hull_meV_per_atom": 3, "magnetic_order": "none"}, "notes_on_the_results": {"notes": ["The plasma frequency is 7.28 eV in the ab plane and 3.19 along c, with a root mean square of 6.22. On their own k-mesh, these sums have 0.35 states per eV and atom at the Fermi level.", "The resistivity times λ is 8.85 × 10⁻¹⁶ Ω m² in the ab plane and 28.5 along c, with a harmonic mean of 11.5."]}, "run_times": {"this_property": ["r²SCAN single point with band energies, 3 runs (6 atoms, 450 k-points): from 6 s (bands at 94 k-points) to 10 s (bands at 320 k-points) on 4 vCPUs (AMD EPYC), summing to 25 s.", "BoltzTraP2, band interpolation and Boltzmann transport, 2 runs (6 atoms, 5 bands): 11 s (244 irreducible k-points) and 14 s (94 irreducible k-points) on 4 vCPUs (AMD EPYC).", "Together these used 3.3 vCPU-minutes."]}}